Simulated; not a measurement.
{"material": "Cu(001) on PtCoO₂(01−12) (delafossite structure)", "family": "metal films on ceramics with which they would react", "design": {"metal": "Cu(001)", "substrate": "PtCoO2(01-12)"}, "interface": "Cu(001) on PtCoO₂(01−12) (delafossite structure)", "metal_structure": "fcc", "model": "A clean film on a clean face, at 0 K. It is strained to a common cell with at least six of its atoms to a layer, and never to a smaller one or a multiple of that, even where the two lattices match, so it usually meets the face at many different sites. The work of adhesion is the work to part them, or twice the metal's surface energy if that is less. The contact angle follows from it by the Young–Dupré equation.", "method": "r²SCAN+rVV10 with PAW at 450 eV, in the DFT code. The learned potential PET-MAD searched for the face's reconstruction and the film's placing, and DFT relaxed the lowest that it found, with the ceramic's lower half held and the film's outer layers rigid. There is no dipole correction. Each material's crystal and surface energy, and an insulator's band edges, were calculated once beforehand, and aren't among this design's timed runs.", "check_against_measurements": {"summary": "This method failed its check. On 45 pairs that would react, changes in the work of adhesion were 1.3 J/m² from those of liquid drops, mostly read at second hand, where 0.45 was allowed and predicting none gives 0.94. Under half of the large changes had the right sign. The drops' works were divided by 0.78, for temperature. A real drop lies on the products of its reaction, while this film lies on the unreacted crystal. The angle was not scored, and the height and any barrier are unchecked.", "properties": {}}, "known_limit": "There is no Hubbard U, and no spin unless the metal is a magnet, so the oxide's metal ions at the cut face may be poorly described.", "work_of_adhesion_J_per_m2": 2.53, "work_to_part_J_per_m2": 2.53, "work_to_part_before_sides_relax_J_per_m2": 2.74, "work_to_part_by_PET_MAD_J_per_m2": 1.99, "given_back_as_sides_relax_J_per_m2": {"film": 0.06, "ceramic": 0.16}, "contact_angle_degrees": 75, "metal_surface_energy_J_per_m2": 2.02, "ceramic_surface_energy_mean_of_both_faces_J_per_m2": 1.89, "first_layer_above_highest_ceramic_atom_angstrom": 1.69, "first_layer_to_nearest_ceramic_atom": {"Cu–O": {"least_angstrom": 1.91, "mean_angstrom": 2.48, "film_atoms": 11, "film_atoms_near_the_least": 4, "near_means_within_angstrom": 0.35}, "Cu–Co": {"least_angstrom": 2.52, "mean_angstrom": 2.92, "film_atoms": 11, "film_atoms_near_the_least": 6, "near_means_within_angstrom": 0.35}, "Cu–Pt": {"least_angstrom": 2.57, "mean_angstrom": 2.98, "film_atoms": 11, "film_atoms_near_the_least": 6, "near_means_within_angstrom": 0.35}}, "in_the_top_angstrom_of_a_cell_of_the_bare_face": "1 O, 1 Co and 1 Pt", "area_angstrom2": 69.0, "film_principal_strains": [0.0183, -0.0277], "angle_as_laid_between_film_shortest_in_plane_bond_and_face_shortest_repeat_degrees": 25.9, "k_mesh": [5, 2, 1], "crystals": ["PtCoO₂ is indexed in R-3m, with a = 2.811 Å, c = 17.763 Å, as DFT relaxed it. It started from the Materials Project's entry mp-19210, which PET-MAD relaxed first."], "structure_relaxed_by_PET_MAD": {"cell_angstrom": [[-5.623, 0.0, 0.0], [-2.811, -12.279, 0.0], [0.0, 0.0, 26.244]], "elements": ["O", "O", "O", "O", "Co", "Co", "Co", "Co", "Pt", "Pt", "Pt", "Pt", "O", "O", "O", "O", "O", "O", "O", "O", "Co", "Co", "Co", "Co", "Pt", "Pt", "Pt", "Pt", "O", "O", "O", "O", "O", "O", "O", "O", "Co", "Co", "Co", "Co", "Pt", "Pt", "Pt", "Pt", "O", "O", "O", "O", "O", "O", "O", "O", "Co", "Co", "Co", "Co", "Pt", "Pt", "Pt", "Pt", "O", "O", "O", "O", "Cu", "Cu", "Cu", "Cu", "Cu", "Cu", "Cu", "Cu", "Cu", "Cu", "Cu", "Cu", "Cu", "Cu", "Cu", "Cu", "Cu", "Cu", "Cu", "Cu", "Cu", "Cu", "Cu", "Cu", "Cu", "Cu", "Cu", "Cu", "Cu", "Cu", "Cu", "Cu", "Cu", "Cu", "Cu", "Cu", "Cu", "Cu", "Cu", "Cu", "Cu", "Cu", "Cu", "Cu"], "positions_angstrom": [[-5.624, -2.952, 5.5], [-2.812, -2.952, 5.5], [-5.624, -9.092, 5.5], [-2.812, -9.092, 5.5], [-4.218, -1.882, 6.016], [-1.407, -1.882, 6.016], [-4.218, -8.022, 6.016], [-7.029, -8.022, 6.016], [-5.624, -4.828, 6.072], [-2.812, -4.828, 6.072], [-5.624, -10.968, 6.072], [-2.812, -10.968, 6.072], [-5.623, -0.66, 6.495], [-2.812, -0.66, 6.495], [-5.623, -6.8, 6.495], [-2.812, -6.8, 6.495], [-4.217, -2.287, 7.828], [-1.406, -2.287, 7.828], [-4.217, -8.427, 7.828], [-7.028, -8.427, 7.828], [-5.623, -1.136, 8.325], [-2.811, -1.136, 8.325], [-5.623, -7.276, 8.325], [-2.811, -7.276, 8.325], [-4.217, -4.207, 8.358], [-1.405, -4.207, 8.358], [-4.217, -10.346, 8.358], [-7.028, -10.346, 8.358], [-4.217, -6.131, 8.867], [-1.406, -6.131, 8.867], [-4.217, -12.271, 8.867], [-7.028, -12.271, 8.867], [-5.621, -1.635, 10.159], [-2.809, -1.637, 10.159], [-5.623, -7.775, 10.158], [-2.809, -7.777, 10.158], [-4.217, -0.499, 10.698], [-1.404, -0.497, 10.696], [-4.218, -6.638, 10.696], [-7.028, -6.638, 10.695], [-5.621, -3.571, 10.67], [-2.808, -3.572, 10.678], [-5.627, -9.711, 10.676], [-2.804, -9.713, 10.674], [-5.622, -5.494, 11.217], [-2.812, -5.498, 11.229], [-5.626, -11.635, 11.22], [-2.806, -11.636, 11.229], [-4.211, -1.008, 12.532], [-1.407, -0.999, 12.528], [-4.222, -7.148, 12.528], [-7.025, -7.139, 12.529], [-5.625, -5.993, 13.078], [-2.817, -5.996, 13.078], [-5.622, -12.122, 13.073], [-2.814, -12.145, 13.09], [-4.202, -2.933, 13.038], [-1.388, -2.92, 13.056], [-4.204, -9.076, 13.013], [-7.019, -9.052, 13.095], [-4.231, -4.878, 13.602], [-1.41, -4.858, 13.547], [-4.218, -11.002, 13.541], [-7.044, -11.014, 13.621], [-8.651, -8.079, 15.197], [-6.38, -7.003, 15.318], [-9.716, -5.878, 15.349], [-9.964, -11.485, 15.4], [-7.612, -10.286, 15.41], [-10.96, -9.137, 15.338], [-11.219, -14.738, 15.259], [-8.908, -13.693, 15.224], [-12.278, -12.576, 15.367], [-10.191, -17.017, 15.435], [-13.51, -15.848, 15.398], [-10.313, -7.519, 17.122], [-8.042, -6.424, 17.13], [-5.721, -5.298, 17.161], [-11.591, -10.87, 17.168], [-9.299, -9.742, 17.13], [-7.01, -8.635, 17.149], [-12.88, -14.217, 17.142], [-10.578, -13.115, 17.128], [-8.294, -11.999, 17.147], [-11.851, -16.444, 17.157], [-9.566, -15.325, 17.141], [-8.664, -8.08, 18.964], [-6.364, -6.964, 18.964], [-9.686, -5.847, 18.964], [-9.942, -11.429, 18.964], [-7.641, -10.312, 18.964], [-10.964, -9.196, 18.964], [-11.22, -14.778, 18.964], [-8.919, -13.661, 18.964], [-12.242, -12.545, 18.964], [-10.197, -17.01, 18.964], [-13.52, -15.894, 18.964], [-10.325, -7.522, 20.744], [-8.025, -6.405, 20.744], [-5.725, -5.289, 20.744], [-11.603, -10.87, 20.744], [-9.303, -9.754, 20.744], [-7.002, -8.638, 20.744], [-12.881, -14.219, 20.744], [-10.581, -13.103, 20.744], [-8.28, -11.987, 20.744], [-11.858, -16.452, 20.744], [-9.558, -15.336, 20.744]]}, "structure_relaxed_by_DFT": {"cell_angstrom": [[-5.623, 0.0, 0.0], [-2.811, -12.279, 0.0], [0.0, 0.0, 26.244]], "elements": ["O", "O", "O", "O", "Co", "Co", "Co", "Co", "Pt", "Pt", "Pt", "Pt", "O", "O", "O", "O", "O", "O", "O", "O", "Co", "Co", "Co", "Co", "Pt", "Pt", "Pt", "Pt", "O", "O", "O", "O", "O", "O", "O", "O", "Co", "Co", "Co", "Co", "Pt", "Pt", "Pt", "Pt", "O", "O", "O", "O", "O", "O", "O", "O", "Co", "Co", "Co", "Co", "Pt", "Pt", "Pt", "Pt", "O", "O", "O", "O", "Cu", "Cu", "Cu", "Cu", "Cu", "Cu", "Cu", "Cu", "Cu", "Cu", "Cu", "Cu", "Cu", "Cu", "Cu", "Cu", "Cu", "Cu", "Cu", "Cu", "Cu", "Cu", "Cu", "Cu", "Cu", "Cu", "Cu", "Cu", "Cu", "Cu", "Cu", "Cu", "Cu", "Cu", "Cu", "Cu", "Cu", "Cu", "Cu", "Cu", "Cu", "Cu", "Cu", "Cu"], "positions_angstrom": [[-5.624, -2.952, 5.5], [-2.812, -2.952, 5.5], [-5.624, -9.092, 5.5], [-2.812, -9.092, 5.5], [-4.218, -1.882, 6.016], [-1.407, -1.882, 6.016], [-4.218, -8.022, 6.016], [-7.029, -8.022, 6.016], [-5.624, -4.828, 6.072], [-2.812, -4.828, 6.072], [-5.624, -10.968, 6.072], [-2.812, -10.968, 6.072], [-5.623, -0.66, 6.495], [-2.812, -0.66, 6.495], [-5.623, -6.8, 6.495], [-2.812, -6.8, 6.495], [-4.217, -2.287, 7.828], [-1.406, -2.287, 7.828], [-4.217, -8.427, 7.828], [-7.028, -8.427, 7.828], [-5.623, -1.136, 8.325], [-2.811, -1.136, 8.325], [-5.623, -7.276, 8.325], [-2.811, -7.276, 8.325], [-4.217, -4.207, 8.358], [-1.405, -4.207, 8.358], [-4.217, -10.346, 8.358], [-7.028, -10.346, 8.358], [-4.217, -6.131, 8.867], [-1.406, -6.131, 8.867], [-4.217, -12.271, 8.867], [-7.028, -12.271, 8.867], [-5.618, -1.639, 10.162], [-2.805, -1.64, 10.161], [-5.618, -7.779, 10.161], [-2.805, -7.78, 10.161], [-4.212, -0.495, 10.696], [-1.399, -0.492, 10.694], [-4.211, -6.633, 10.694], [-7.022, -6.634, 10.694], [-5.618, -3.57, 10.678], [-2.803, -3.57, 10.685], [-5.624, -9.708, 10.684], [-2.799, -9.712, 10.68], [-5.615, -5.488, 11.204], [-2.806, -5.49, 11.215], [-5.621, -11.627, 11.209], [-2.801, -11.629, 11.212], [-4.202, -1.002, 12.512], [-1.397, -0.994, 12.51], [-4.208, -7.14, 12.508], [-7.012, -7.137, 12.511], [-5.611, -6.002, 13.074], [-2.798, -6.009, 13.079], [-5.608, -12.136, 13.071], [-2.804, -12.153, 13.086], [-4.189, -2.939, 12.992], [-1.38, -2.926, 13.005], [-4.191, -9.077, 12.969], [-7.008, -9.065, 13.031], [-4.216, -4.875, 13.583], [-1.392, -4.856, 13.511], [-4.204, -10.998, 13.516], [-7.029, -11.012, 13.584], [-8.64, -8.068, 15.122], [-6.39, -7.0, 15.274], [-9.743, -5.896, 15.317], [-9.972, -11.515, 15.352], [-7.637, -10.284, 15.345], [-10.97, -9.144, 15.258], [-11.223, -14.732, 15.19], [-8.906, -13.706, 15.166], [-12.296, -12.568, 15.316], [-10.219, -17.04, 15.379], [-13.531, -15.867, 15.314], [-10.326, -7.532, 17.053], [-8.056, -6.433, 17.062], [-5.726, -5.295, 17.09], [-11.595, -10.863, 17.087], [-9.308, -9.744, 17.049], [-7.02, -8.643, 17.071], [-12.892, -14.229, 17.062], [-10.596, -13.124, 17.057], [-8.299, -12.004, 17.074], [-11.862, -16.444, 17.078], [-9.574, -15.331, 17.06], [-8.671, -8.084, 18.873], [-6.371, -6.967, 18.873], [-9.693, -5.851, 18.873], [-9.949, -11.432, 18.873], [-7.649, -10.316, 18.873], [-10.971, -9.2, 18.873], [-11.227, -14.781, 18.873], [-8.927, -13.665, 18.873], [-12.249, -12.549, 18.873], [-10.205, -17.014, 18.873], [-13.527, -15.898, 18.873], [-10.332, -7.526, 20.654], [-8.032, -6.409, 20.654], [-5.732, -5.293, 20.654], [-11.61, -10.874, 20.654], [-9.31, -9.758, 20.654], [-7.01, -8.642, 20.654], [-12.888, -14.223, 20.654], [-10.588, -13.107, 20.654], [-8.288, -11.991, 20.654], [-11.866, -16.456, 20.654], [-9.566, -15.34, 20.654]]}, "notes_on_the_results": {"warnings": ["By PET-MAD's energies of known phases, these two would react, by 0.10 eV an atom. This is their contact before any new phase has grown."]}, "run_times": ["search of a film's placings with PET-MAD (108 atoms): 90 s on 16 vCPUs (AMD EPYC).", "r²SCAN+rVV10 relaxation of a slab, 5 runs (44 to 108 atoms): 27 to 240 s each on 16 vCPUs (AMD EPYC, Intel Xeon)."]}